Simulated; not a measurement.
{"conductor": "RuAl (CsCl type)", "boundary": "Σ13 (510)[001] symmetric tilt boundary", "disorientation_deg": 22.6, "series": ["The resistance of grain boundaries in RuAl (CsCl type): symmetric tilt about [001]", "The resistance of the Σ13 (510)[001] symmetric tilt boundary in cubic conductors"], "method": "Landauer transmission at zero bias between two semi-infinite perfect crystals, from plane-wave PAW DFT in our DFT code, in r²SCAN, PBEsol and LDA, all on one structure. The junction's potential comes from a slab of 168 atoms, with about 15 Å or more of each crystal, k-points that span 38 Å or more, a Gaussian smearing of 0.1 eV and no search for lower electronic states. The program then solved that slab again with Fermi–Dirac occupations at 300 K, on k-points that it chose for an error of 1% in the resistance (90 inequivalent ones in r²SCAN, where the table of runs counts the first run's). Each crystal's potential comes from a bulk run of its own. The plane waves fade out smoothly around 450 eV in r²SCAN, 360 eV in PBEsol and 450 eV in LDA. The conductance per area, G, is averaged over the electrons' energies at 300 K, with the atoms at rest, and is summed over 249 inequivalent k-points in r²SCAN, which the program refined. With G₁ and G₂ the perfect crystals' ballistic conductances, the specific resistance is 1/G − (1/G₁ + 1/G₂)/2, a formula that takes the arriving electrons' directions to be randomised. G is both spins' sum, as if they mixed freely in the crystals. 1 fΩ m² is 10⁻¹⁵ Ω m².", "structure_found_by": "The clean boundary is flat, ordered and at 0 K. 375 trials on interatomic potentials, ranked by the learned potential PET-MAD, proposed its forms, at the crystal's own composition. r²SCAN relaxed the best in a periodic bicrystal, whose boundaries are about 12 Å apart, and this is the lowest that ended soundly, or the simplest that ties with it. It was then set between two perfect crystals at r²SCAN's lattice, which were held at the offset of that bicrystal's grains, and r²SCAN relaxed the 19 Å between them again, in a slab with about 7 Å or more of each.", "tests": "On 15 ordered grain boundaries in 11 conductors, 25 Å of each crystal in the slab changed the resistance by at most 0.5%. Relaxing a region about 10 Å thicker around each of those boundaries changed its resistance by at most 2%. As a second code, SIESTA with TBtrans repeated 200 of our smaller ordered boundaries in PBEsol, on the same structures and by the same formula. Of those, 95 had a guest, and 183 were drawn at random. It gave no result on 2 more. Our DFT code's whole resistance differed from SIESTA's by a median 1.3%, and by at most 20%.", "lab_check": "We found no usable measurement of the resistance of a boundary or fault in such a compound. On elemental metals' clean boundaries this method missed its lab check, as in earlier studies, since real polycrystals resisted up to several times as much.", "doubts": ["Some of these results are doubtful; see the notes after them."], "results": {"r²SCAN": {"specific_resistance_fOhm_m2": 0.642, "conductance_per_fOhm_m2": 0.7028, "perfect_crystal's_ballistic_conductance_per_fOhm_m2": 1.28, "percent_of_channels_reflected": 45.1, "specific_resistance_by_spin_fOhm_m2": {"up": 1.27, "down": 1.3}, "program's_estimate_of_the_k_sum's_error_in_the_conductance_percent": 0.8}, "PBEsol": {"specific_resistance_fOhm_m2": 0.608, "conductance_per_fOhm_m2": 0.722, "perfect_crystal's_ballistic_conductance_per_fOhm_m2": 1.29, "percent_of_channels_reflected": 43.9, "specific_resistance_by_spin_fOhm_m2": {"up": 1.23, "down": 1.2}, "program's_estimate_of_the_k_sum's_error_in_the_conductance_percent": 0.9}, "LDA": {"specific_resistance_fOhm_m2": 0.606, "conductance_per_fOhm_m2": 0.7233, "perfect_crystal's_ballistic_conductance_per_fOhm_m2": 1.29, "percent_of_channels_reflected": 43.8, "specific_resistance_by_spin_fOhm_m2": {"up": 1.21, "down": 1.21}, "program's_estimate_of_the_k_sum's_error_in_the_conductance_percent": 0.8}}, "range_across_methods_as_percent_of_their_mean": 5.8, "resistivity_that_one_such_boundary_across_a_line_every_10_nm_would_add_uOhm_cm": {"r²SCAN": 6.42, "PBEsol": 6.08, "LDA": 6.06}, "copper_calculated_likewise": {"boundary": "Σ5 (210)[001] symmetric tilt boundary", "specific_resistance_fOhm_m2": {"r²SCAN": 0.142, "PBEsol": 0.14, "LAK": 0.146}, "this_boundary's_over_that": {"r²SCAN": 4.5, "PBEsol": 4.3}}, "the_boundary": {"about": "In r²SCAN, for the clean boundary in the periodic bicrystal. A bond joins unlike atoms within 3.23 Å. An atom is disturbed if its neighbours lie, as a root mean square, over a tenth of the shortest bond from their places in either grain.", "lattice_constants_A": [2.983, 2.983, 2.983], "energy_J_m2": 1.439, "excess_volume_A3_per_A2": 0.2, "repeat's_area_A2": 45.4, "the_boundary's_plane_is": "a mirror", "disturbed_atoms_per_nm2": 35.3, "net_bonds_missing_per_nm2": 8.8, "shortest_distances_A": {"bicrystal": {"Al–Al": 2.63, "Al–Ru": 2.48, "Ru–Ru": 2.33}, "bulk": {"Al–Al": 2.98, "Al–Ru": 2.58, "Ru–Ru": 2.98}}}, "its_electrons": {"method": "r²SCAN", "percent_reflected_at_0.15_eV_below_the_Fermi_level_at_it_and_0.15_eV_above": [45, 45, 46], "least_and_most_Bader_charge_e": {"between_the_crystals": {"Al": [1.78, 2.14], "Ru": [-2.72, -1.52]}, "in_the_lower_crystal": {"Al": 2.12, "Ru": -2.12}}, "least_and_most_moment_muB": {"Al": [0.0, 0.0], "Ru": [-0.03, 0.32]}}, "structure": {"repeat_in_the_plane_A": [[2.983, 0.0, 0.0], [0.0, 15.2105, 0.0]], "lower_crystal": {"fills_the_heights_below_A": 3.027, "vectors_A": [[2.983, 0.0, 0.0], [0.0, 15.2105, 0.0], [0.0, -2.9251, 0.585]], "atoms_A": [["Ru", -1.492, 1.17, 4.49], ["Al", 0.0, 0.0, 6.245]]}, "atoms_between_A": [["Al", 0.0, 14.62, 3.321], ["Ru", 1.492, 7.018, 3.309], ["Al", 0.0, 11.694, 3.91], ["Ru", 1.492, 4.097, 3.902], ["Al", 0.0, 8.785, 4.474], ["Ru", 1.492, 1.168, 4.483], ["Al", 0.0, 5.863, 5.068], ["Ru", 1.492, 13.44, 5.088], ["Al", 0.0, 2.908, 5.657], ["Ru", 1.492, 10.529, 5.683], ["Al", 0.0, 0.012, 6.224], ["Ru", 1.492, 7.639, 6.223], ["Ru", 1.492, 4.667, 6.807], ["Al", 0.0, 12.258, 6.867], ["Ru", 1.492, 1.748, 7.422], ["Al", 0.0, 9.361, 7.453], ["Al", 0.0, 6.484, 7.915], ["Ru", 1.492, 14.054, 7.967], ["Al", 0.0, 3.45, 8.581], ["Ru", 1.492, 11.091, 8.684], ["Al", 0.0, 0.588, 9.157], ["Ru", 1.492, 8.175, 9.22], ["Ru", 1.492, 5.309, 9.603], ["Al", 0.0, 13.0, 9.693], ["Ru", 1.492, 2.247, 10.489], ["Al", 0.0, 9.736, 10.528], ["Ru", 1.492, 14.694, 10.962], ["Al", 0.0, 7.029, 10.965], ["Al", 0.0, 4.11, 11.179], ["Ru", 1.492, 11.628, 11.315], ["Al", 0.0, 13.424, 12.49], ["Al", 0.0, 1.109, 12.49], ["Ru", 1.492, 5.658, 12.49], ["Ru", 1.492, 8.697, 12.49], ["Ru", 1.492, 11.628, 13.666], ["Al", 0.0, 4.11, 13.802], ["Al", 0.0, 7.029, 14.015], ["Ru", 1.492, 14.694, 14.019], ["Al", 0.0, 9.736, 14.453], ["Ru", 1.492, 2.247, 14.491], ["Al", 0.0, 13.0, 15.287], ["Ru", 1.492, 5.309, 15.377], ["Ru", 1.492, 8.175, 15.76], ["Al", 0.0, 0.588, 15.823], ["Ru", 1.492, 11.091, 16.296], ["Al", 0.0, 3.45, 16.399], ["Ru", 1.492, 14.054, 17.013], ["Al", 0.0, 6.484, 17.065], ["Al", 0.0, 9.361, 17.527], ["Ru", 1.492, 1.748, 17.558], ["Al", 0.0, 12.258, 18.113], ["Ru", 1.492, 4.667, 18.173], ["Al", 0.0, 0.012, 18.756], ["Ru", 1.492, 7.639, 18.757], ["Al", 0.0, 2.908, 19.323], ["Ru", 1.492, 10.529, 19.297], ["Al", 0.0, 5.863, 19.912], ["Ru", 1.492, 13.44, 19.892], ["Al", 0.0, 8.785, 20.506], ["Ru", 1.492, 1.168, 20.498], ["Al", 0.0, 11.694, 21.07], ["Ru", 1.492, 4.097, 21.078], ["Al", 0.0, 14.62, 21.659], ["Ru", 1.492, 7.018, 21.671]], "upper_crystal": {"fills_the_heights_above_A": 21.953, "vectors_A": [[-2.983, 0.0, 0.0], [0.0, -15.2105, 0.0], [0.0, 2.9251, 0.585]], "atoms_A": [["Ru", 1.492, -1.17, 16.98], ["Al", 0.0, 0.0, 18.735]]}}, "notes_on_the_results": {"doubts": ["In PBEsol and LDA: the program warned of lost moment.", "In PBEsol: the program warned of changed spin."]}, "run_times": ["r²SCAN relaxation between two leads, in our DFT code (112 atoms): 28 s on one H200.", "r²SCAN transmission in our DFT code (168 atoms): 404 s on one H200.", "PBEsol transmission in our DFT code (168 atoms): 309 s on one H200.", "LDA transmission in our DFT code (168 atoms): 352 s on one H200."]}